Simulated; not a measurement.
{"formula": "Hf4V2C3S3", "space_group": "C2/c", "property": "Bader charges", "method": {"name": "r²SCAN, with Bader's analysis of the density", "program": "our DFT code", "known_error": "In our tests on over 100 crystals, our DFT code's and VASP's mean charges of an element differed by 0.01 e in the median, and by about 0.3 e at most, in perchlorates, where our DFT code's match a calculation with all the electrons."}, "notes": ["A Bader charge is not an oxidation state: in a salt it's usually smaller, and in an alloy it also counts how the atoms share the space.", "Our own script averages the atoms' charges, and gives any maximum of the density on a bond between two like atoms of a non-metal or metalloid to those atoms.", "Electrons between the atoms, as in an electride, count as an atom's unless the density has a maximum there.", "The values leave out spin–orbit coupling.", "The remaining notes are on the crystal's structure and ground state.", "r²SCAN can give a metal moments that are too large, or that the real one lacks, and can choose the wrong order."], "values": {"mean_charges_e": {"Hf": 1.91, "V": 1.36, "C": -2.12, "S": -1.34}, "mean_basin_volumes_Å3": {"Hf": 11.8, "V": 9.6, "C": 13.6, "S": 19.9}}, "structure": {"cell": {"a": 9.976, "b": 5.729, "c": 12.138, "beta": 105.79}, "sites": [["Hf", "8f", 0.1168, 0.0864, 0.1016], ["Hf", "8f", 0.2178, 0.0814, 0.3986], ["V", "8f", 0.0504, 0.4178, 0.9093], ["C", "4c", 0.25, 0.25, 0], ["C", "8f", 0.0827, 0.2535, 0.4997], ["S", "4e", 0, 0.8977, 0.25], ["S", "8f", 0.157, 0.4261, 0.2491]], "relaxed_in": "r²SCAN", "starting_structure": "a calculated one from the Open Quantum Materials Database"}, "ground_state": {"method": "r²SCAN", "program": "our DFT code", "energy_above_hull_meV_per_atom": 80, "magnetic_order": "antiferromagnetic"}, "run_times": {"this_property": ["Our DFT code, r²SCAN single point with Bader charges (48 atoms, 144 k-points, spin-polarised): 12 min on 16 vCPUs (Intel Xeon)."]}}